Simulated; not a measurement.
{"property": "energy of a planar fault", "host": "AlN", "host_structure": "wurtzite", "fault": "inversion domain boundary of the type IDB* on (1 0 -1 0)", "condition": "−3% of normal strain", "series": ["The inversion domain boundary of the type IDB* on (1 0 -1 0) in wurtzite AlN, by normal strain"], "definition": "The energy is the excess over the perfect crystal, for each unit of the fault's area. The two elements change places across the boundary, and one side is shifted by c/2, so that as built no like atoms bond. The strain lies along the normal, with the plane's lattice held, and the crystal free to shear. Every functional's energy is at r²SCAN's constant normal stress, and counts the work done against that, which is most of the strain's effect, so their agreement on it says little.", "method": "r²SCAN, with plane waves and PAW, in a periodic cell of 88 atoms with no vacuum, and two boundaries in its 57 Å. Its structure was searched for in the unstrained neutral crystal. The learned potential PET-MAD relaxed 4 shaken starts, and 4 in cells doubled in the plane. r²SCAN relaxed the ideal structure, the potential's lowest and a shake of the best, with the atoms and the cell's third vector free. No atom was added or removed. The best was then shaken and relaxed again with the normal strain, so a quite different form that this favours would be missed. The plane waves faded out smoothly about a cutoff of 510 eV, with Gaussian smearing of 0.01 eV, and energies are taken to zero width. It was relaxed on 9×6×1 k-points, and its energy is on 15×9×1. The DFT code's search for lower electronic states ran on each final structure, and included magnetic ones. HSE06, PBEsol and LDA repeated it as single points on r²SCAN's structures, at 480, 480 and 480 eV. The structures were scaled by 1.002 for PBEsol and 0.994 for LDA, which brings the pure host to that functional's own volume. HSE06 took the coarser mesh, and its energies add r²SCAN's change from that to the finer one. TASK gave band edges alone. There is no spin–orbit coupling, and no vibration or temperature. Neighbours are listed out to 2.30 Å, or to 1.22 times the nearest one's distance if that is more.", "known_errors": "Boundaries of this sort haven't been checked against measurements. Cells half as long again moved 14 faults' energies by 1.2 mJ/m² (0.5%) on average, and at most by 9 (2.5%). A search with about three times the starts changed none of 19 boundaries drawn at random. The effect of strain or of carriers hasn't been checked against measurements.", "fault_energy_mJ_per_m2": {"r2SCAN": 277, "HSE06": 275, "PBEsol": 288, "LDA": 301}, "agreement": "The methods agree on the sign. They span 26, or 9% of their mean size.", "band_edges": {"about": "These are one-electron levels of the repeated cell, with no exciton. Each shift is from the perfect crystal's edge, aligned by the atoms' potentials midway between faults, and a narrowing over the gap means that the bands overlap. r²SCAN looked for the edges at the crystal's valleys and along lines of the plane's zone, and the other functionals took its best k-points, which are in the cell's first two reciprocal vectors. A share is a level's within 4 Å of a fault's middle, where 27% of the atoms lie. A level that the fault binds weakly or repels depends on the faults' spacing. A shift away from the gap comes from the repetition, and a lone fault has none. Against 12 measured falls of an exciton's energy at stacking faults, HSE06's narrowing had a median error of 23% (0.03 eV). It was within 15% for six of seven faults in 4H-SiC and 78% too large for the (4,1) fault, and 31 to 52% too small in GaN, ZnO and GaAs. Other boundaries' levels weren't checked. Cells half as long again moved five narrowings by 0.02 eV (14%) on average, and more than doubled 3C-SiC's, which is polar.", "HSE06": {"perfect_gap_eV": 5.956, "narrowing_eV": 0.111, "last_filled_level": {"shift_eV": 0.097, "share_near_a_fault": 0.88, "k_in_the_plane": [0.0, 0.0]}, "first_empty_level": {"shift_eV": -0.015, "share_near_a_fault": 0.31, "k_in_the_plane": [0.0, 0.0]}}, "r2SCAN": {"perfect_gap_eV": 5.243, "narrowing_eV": 0.1, "last_filled_level": {"shift_eV": 0.086, "share_near_a_fault": 0.9, "k_in_the_plane": [0.0, 0.0]}, "first_empty_level": {"shift_eV": -0.015, "share_near_a_fault": 0.31, "k_in_the_plane": [0.0, 0.0]}}, "TASK": {"perfect_gap_eV": 6.245, "narrowing_eV": 0.101, "last_filled_level": {"shift_eV": 0.089, "share_near_a_fault": 0.9, "k_in_the_plane": [0.0, 0.0]}, "first_empty_level": {"shift_eV": -0.011, "share_near_a_fault": 0.3, "k_in_the_plane": [0.0, 0.0]}}, "agreement_on_the_narrowing": "The methods agree on the sign. They span 0.011, or 11% of their mean size."}, "at_the_fault_r2SCAN": {"energy_for_each_cell_of_the_plane_meV": 267.4, "area_of_that_cell_ang2": 15.47, "on_the_coarser_mesh_mJ_per_m2": 277, "expansion_along_the_normal_ang": 0.022, "nearest_inequivalent_atoms": [{"element": "Al", "height_ang": -4.35, "neighbours_ang": "1 N at 1.863, 2 N at 1.868, 1 N at 1.888", "bader_charge_e": 2.5}, {"element": "N", "height_ang": -4.34, "neighbours_ang": "1 Al at 1.863, 2 Al at 1.868, 1 Al at 1.888", "bader_charge_e": -2.5}, {"element": "N", "height_ang": -3.51, "neighbours_ang": "3 Al at 1.868, 1 Al at 1.884", "bader_charge_e": -2.5}, {"element": "Al", "height_ang": -3.5, "neighbours_ang": "3 N at 1.868, 1 N at 1.884", "bader_charge_e": 2.5}, {"element": "Al", "height_ang": -1.74, "neighbours_ang": "2 N at 1.851, 1 N at 1.869, 1 N at 1.874", "bader_charge_e": 2.51}, {"element": "N", "height_ang": -1.74, "neighbours_ang": "2 Al at 1.854, 1 Al at 1.868, 1 Al at 1.874", "bader_charge_e": -2.51}, {"element": "N", "height_ang": -0.93, "neighbours_ang": "3 Al at 1.852, 1 Al at 1.909", "bader_charge_e": -2.5}, {"element": "Al", "height_ang": -0.92, "neighbours_ang": "3 N at 1.854, 1 N at 1.909", "bader_charge_e": 2.5}]}, "perfect_crystal_r2SCAN": {"space_group": "P6_3mc (186)", "unstrained_cell_to_which_the_indices_refer": {"a_ang": 3.107, "b_ang": 3.107, "c_ang": 4.979, "alpha": 90.0, "beta": 90.0, "gamma": 120.0}, "bulk_modulus_at_fixed_shape_and_sites_GPa": 211, "unstrained_gap_eV": 4.91, "stress_xx_yy_zz_GPa_tension_positive": [-4.8, -3.3, -12.7], "atoms": [{"element": "Al", "neighbours_ang": "1 N at 1.862, 2 N at 1.870, 1 N at 1.887", "bader_charge_e": 2.5}, {"element": "N", "neighbours_ang": "1 Al at 1.862, 2 Al at 1.870, 1 Al at 1.887", "bader_charge_e": -2.5}]}, "structure_r2SCAN": {"space_group": "Pnnm (58)", "cell_ang": [[3.107, 0.0, 0.0], [0.0, 4.979, 0.0], [0.0, 0.0, 57.466]], "atoms_ang": ["Al 0.001 -0.043 0.856", "N 0.001 3.049 0.867", "Al 1.554 2.446 1.715", "N 1.554 0.559 1.704", "Al 1.554 -0.043 3.466", "N 1.554 3.049 3.477", "Al 0.001 2.446 4.325", "N 0.001 0.559 4.314", "Al 0.001 -0.043 6.076", "N 0.001 3.049 6.087", "Al 1.554 2.446 6.935", "N 1.554 0.559 6.924", "Al 1.554 -0.042 8.687", "N 1.554 3.049 8.697", "Al 0.001 2.443 9.540", "N 0.001 0.559 9.534", "Al 0.001 -0.047 11.302", "N 0.001 3.058 11.304", "Al 1.554 2.458 12.120", "N 1.554 0.549 12.113", "N 1.554 2.550 13.971", "Al 1.554 0.641 13.964", "N 0.001 0.041 14.780", "Al 0.001 3.146 14.781", "N 0.001 2.540 16.550", "Al 0.001 0.656 16.544", "N 1.554 0.050 17.386", "Al 1.554 3.141 17.396", "N 1.554 2.540 19.159", "Al 1.554 0.653 19.149", "N 0.001 0.050 19.996", "Al 0.001 3.142 20.007", "N 0.001 2.540 21.769", "Al 0.001 0.653 21.758", "N 1.554 0.050 22.607", "Al 1.554 3.142 22.618", "N 1.554 2.540 24.379", "Al 1.554 0.653 24.368", "N 0.001 0.050 25.217", "Al 0.001 3.142 25.228", "N 0.001 2.540 26.989", "Al 0.001 0.653 26.978", "N 1.554 0.050 27.827", "Al 1.554 3.142 27.838", "N 1.554 2.540 29.600", "Al 1.554 0.653 29.588", "N 0.001 0.050 30.437", "Al 0.001 3.142 30.448", "N 0.001 2.540 32.210", "Al 0.001 0.653 32.199", "N 1.554 0.050 33.047", "Al 1.554 3.142 33.058", "N 1.554 2.540 34.820", "Al 1.554 0.653 34.809", "N 0.001 0.050 35.657", "Al 0.001 3.143 35.668", "N 0.001 2.540 37.430", "Al 0.001 0.651 37.420", "N 1.554 0.050 38.267", "Al 1.554 3.145 38.273", "N 1.554 2.531 40.037", "Al 1.554 0.656 40.035", "N 0.001 0.060 40.846", "Al 0.001 3.130 40.852", "Al 0.001 -0.031 42.697", "N 0.001 3.039 42.703", "Al 1.554 2.443 43.514", "N 1.554 0.568 43.512", "Al 1.554 -0.046 45.276", "N 1.554 3.049 45.283", "Al 0.001 2.448 46.129", "N 0.001 0.559 46.119", "Al 0.001 -0.044 47.881", "N 0.001 3.049 47.892", "Al 1.554 2.446 48.740", "N 1.554 0.559 48.729", "Al 1.554 -0.043 50.491", "N 1.554 3.049 50.502", "Al 0.001 2.446 51.351", "N 0.001 0.559 51.339", "Al 0.001 -0.043 53.101", "N 0.001 3.049 53.112", "Al 1.554 2.446 53.961", "N 1.554 0.559 53.950", "Al 1.554 -0.043 55.711", "N 1.554 3.049 55.722", "Al 0.001 2.446 56.571", "N 0.001 0.559 56.560"]}, "run_times": ["r²SCAN relaxation of the perfect crystal, in the DFT code (4 atoms): 10 s on 8 vCPUs (AMD EPYC).", "a search of a boundary's structures on the learned potential PET-MAD (88 atoms): 56 s on 16 vCPUs (AMD EPYC).", "r²SCAN relaxation of a fault, with single points of it and of the perfect crystal, in the DFT code (88 atoms): 711 s on 16 vCPUs (AMD EPYC).", "r²SCAN relaxation of a fault under its strain or carriers, with single points of it and of the perfect crystal, in the DFT code (88 atoms): 557 s on 16 vCPUs (AMD EPYC).", "HSE06 single points on r²SCAN's structures, in the DFT code (88 atoms): 635 s on 32 vCPUs (Intel Xeon).", "PBEsol search for the perfect crystal's volume, in the DFT code (4 atoms): 4 s on 8 vCPUs (AMD EPYC).", "PBEsol single points on r²SCAN's structures, in the DFT code, 2 runs (88 atoms): 59 to 70 s each on 16 vCPUs (AMD EPYC, Intel Xeon).", "LDA search for the perfect crystal's volume, in the DFT code (4 atoms): 4 s on 8 vCPUs (AMD EPYC).", "LDA single points on r²SCAN's structures, in the DFT code, 2 runs (88 atoms): 62 to 98 s each on 16 vCPUs (AMD EPYC, Intel Xeon).", "TASK single points on r²SCAN's structures, in the DFT code, 2 runs (88 atoms): 68 to 253 s each on 16 vCPUs (AMD EPYC, Intel Xeon)."]}